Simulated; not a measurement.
{"step": "Cu(Cp)* → Cu(cyclo[CCHCHCHCH])* + H*", "abbreviations": {"Cp": "cyclopentadienyl, C5H5"}, "face": "θ-CuAl₂(101)", "about": "Part of a network of reactions for the thermal atomic layer deposition of CuAl2 on itself. The slab was cut from the crystal at rev-vdW-DF2's lattice (a = 6.044, c = 4.870 Å), and is 6.3 Å thick, with its lowest 42% of atoms held and Al and Cu outermost. In rev-vdW-DF2 its surface energy is 20% above that of the lowest face that was tried, (001), at chemical potentials midway between those of the film's equilibria with its two neighbouring solids. In rev-vdW-DF2's tests of this slab with Cl, CO and an adatom, a finer k-mesh than the energies' moved an energy of adsorption by up to 0.03 eV (2.5%), a wider cell (where the site was the same) by 0.01 eV (1.1%), and more held layers by 0.11 eV (10.4%), where the percentages are of those energies' mean size. By rev-vdW-DF2's static energies this ending would take up more Al even at the film's Al-poor limit, so a lone fragment here binds to a face that would probably be partly covered. The film is taken to be this form of the crystal, though it may grow in another, or be amorphous.", "method": "Plane-wave PAW DFT in our DFT code. rev-vdW-DF2 made the structures and vibrations, from starts that learned potentials proposed, and r²SCAN+rVV10, optB88-vdW and RPBE are single points on those structures. optB88-vdW is close kin to rev-vdW-DF2, so their agreement shows little, and RPBE has no dispersion, so it binds large fragments too weakly. A star marks what is adsorbed. Each fragment is alone in its cell on a clean face, where a film that grows is crowded and rough. Energies are electronic, with no zero-point energy unless they say so. The slab is Al48Cu24, with its lowest 30 atoms held, in a cell of 1.41 nm² by 25 Å, with a dipole correction. Its k-mesh is 2×2 shifted for structures and 3×3 shifted for energies, which are extrapolated from a Gaussian smearing of 0.2 eV. Each energy had a search for lower electronic states. rev-vdW-DF2's also tested for a magnet, and the other methods have spin only where it found one. Wavenumbers are with the slab held still, so by the reduced mass the stretch of a bond to one of its atoms is too low, by up to about half where that atom is much the lighter. Reactants and products are each at their lowest found, and apart, from runs that aren't among those timed here. Atoms count as bonded within 1.22 times the sum of their covalent radii plus 0.1 Å, and hollows of different stacking aren't told apart.", "search": "The learned potential PET-MAD began 18 scans and 40 guesses with the bonds half made, and refined the lowest, which it also tried at 24 other places. Another learned potential climbed from 32 copies of the lowest tops. DFT tried 3 of the lowest paths, and a lower one may exist. Moves between sites and conformers are taken to be faster than the step. One calculator jumped between all these structures, which is the likely cause of any warning on its trajectory's energy.", "known_errors": ["Against 15 barriers of small molecules on Ru, Rh, Ir and NiAl, derived from measurements (three are those of functionals that match molecular beams, one of them RPBE), the mean absolute error was 0.41 eV (46% of the mean size) in rev-vdW-DF2, 0.50 (55%) in r²SCAN+rVV10, 0.35 (39%) in optB88-vdW and 0.16 (18%) in RPBE. On average rev-vdW-DF2 put the 7 from the gas 0.56 eV (77%) too low, the 5 splittings on the surface 0.29 eV (31%) too low and the 3 recombinations 0.28 eV (22%) too high. In rev-vdW-DF2, 29 differences between them of over 0.2 eV (0.87 on average) were 58% off, and 86% had the right sign. So rev-vdW-DF2 missed our pass mark (0.2 eV and 25%, with differences under 50% off and 85% right in sign). RPBE met it. Trends between faces are barely tested. No measured case had a halogen, a precursor or a large ligand, or was on Mo or a silicide.", "In all 26 whole reactions that were checked against tabulated enthalpies (of metal halides, carbonyls and RuO₄), all four methods put the way from the gaseous precursor to the film too far uphill, by a mean 1.6 to 1.9 eV a molecule (47% to 57% of the mean size). Their spread doesn't show this error, and how it's shared among the steps is unknown.", "A random 162 steps were searched again on PET-MAD alone, about three times as hard and from another seed. In rev-vdW-DF2 its top was over 0.1 eV lower (about 14% of a typical barrier) in 24, and that much higher in 11. Only 10 of the lower ones were converged saddles that lead to the products, and those were at most 0.5 eV lower.", "As a test of the program alone, VASP made r²SCAN+rVV10 single points on the same structures for 1099 steps of smaller fragments without spin. Its barriers differed from our DFT code's by a mean 0.004 eV (0.6% of their mean size), and by at most 0.03."], "outcome": "The top is a saddle that was converged on DFT's forces, with a negative curvature along its mode. DFT relaxations from its two sides gave the structures before and after it. Those could stop at 0.05 eV/Å, so either may be a shelf and no true minimum.", "top_above_the_reactants_eV": {"rev-vdW-DF2": 1.43, "r²SCAN+rVV10": 1.47, "optB88-vdW": 1.49, "RPBE": 1.35, "range": "0.14 eV, 10% of their mean size (0.06 eV without RPBE)"}, "reaction_energy_eV": {"rev-vdW-DF2": 0.53, "r²SCAN+rVV10": 0.53, "optB88-vdW": 0.52, "RPBE": 0.41, "range": "0.12 eV, 24% of their mean size (0.01 eV without RPBE)", "signs": "agree"}, "rates": {"about": "By transition-state theory, at kT/h over the highest in free energy of the top and the two sides, with no tunnelling, diffusion or count of equivalent paths. Where two fragments meet, a constant is per site, and is to be multiplied by both coverages. The adsorbate's atoms vibrate harmonically on a rigid slab, with imaginary modes and those under 50 cm⁻¹ raised to that, which understates the entropy of what is loosely bound.", "°C": [200, 300, 400], "forward": {"rev-vdW-DF2_zero_point_change_to_the_top_eV": -0.17, "rev-vdW-DF2_prefactor_over_the_top_at_300_°C_per_s": "5.7e+12", "log10_rate_constant_per_s": {"rev-vdW-DF2": [-0.8, 1.7, 3.4], "r²SCAN+rVV10": [-1.2, 1.3, 3.1], "optB88-vdW": [-1.3, 1.2, 3.0], "RPBE": [0.1, 2.3, 3.9], "range": [1.4, 1.1, 0.9], "range_without_RPBE": [0.5, 0.5, 0.4]}}, "backward": {"rev-vdW-DF2_zero_point_change_to_the_top_eV": -0.04, "rev-vdW-DF2_prefactor_over_the_top_at_300_°C_per_s": "1.1e+13", "log10_rate_constant_per_s": {"rev-vdW-DF2": [3.7, 5.4, 6.6], "r²SCAN+rVV10": [3.4, 5.1, 6.3], "optB88-vdW": [3.1, 4.9, 6.1], "RPBE": [3.3, 5.0, 6.3], "range": [0.6, 0.5, 0.5], "range_without_RPBE": [0.6, 0.5, 0.5]}}}, "in_rev-vdW-DF2": {"apart": {"Cu(Cp)*": "Cu to 5 Al and 1 Cu; C to 1 Al", "Cu(cyclo[CCHCHCHCH])*": "Cu to 5 Al and 1 Cu; C to 1 Al and 1 Cu; C to 1 Al", "H*": "H to 1 Al and 1 Cu"}, "along_the_path": {"before": {"eV_against_the_top_on_the_structures_mesh": -1.32, "parting_C8–H9_Å": 1.09, "bonded": "Cu to 5 Al and 1 Cu; C to 1 Al"}, "top": {"eV_against_the_top_on_the_structures_mesh": 0.0, "parting_C8–H9_Å": 1.76, "bonded": "Cu to 5 Al and 1 Cu; C to 1 Al and 1 Cu; H to 1 Cu"}, "after": {"eV_against_the_top_on_the_structures_mesh": -0.48, "parting_C8–H9_Å": 2.69, "bonded": "Cu to 5 Al and 1 Cu; C to 1 Al and 1 Cu; H to 1 Al and 1 Cu; C to 1 Al"}}, "at_the_top": {"bonds_to_the_slab_Å": {"Cu1–Al(s)": [2.46, 2.55, 2.56, 2.57, 2.93], "Cu1–Cu(s)": [2.6], "C8–Cu(s)": [2.06], "C8–Al(s)": [2.08], "H9–Cu(s)": [1.56]}, "own_bonds_Å": {"C2–C4": 1.39, "Cu1–C6": 2.17, "C4–C6": 1.43, "C6–C8": 1.48, "C2–C10": 1.42, "C8–C10": 1.43}, "bader_charge_e": -1.75, "bader_charges_e": {"Cu1": -0.76, "C2": -0.04, "C4": -0.04, "C6": -0.2, "C8": -0.64, "C10": -0.11}, "work_function_eV": {"clean": 4.6, "with_it": 4.39}, "d_band_centre_of_the_bonded_atoms_when_clean_eV": -3.3, "largest_move_of_a_slab_atom_Å": 0.24, "wavenumbers_cm-1": "1067i 70 78 96 117 148 172 192 216 335 490 582 614 693 741 811 817 825 889 976 1026 1054 1095 1166 1259 1306 1389 1435 1626 3043 3090 3117 3133", "structure_Å": "Cu1 0.00 0.00 0.45; C2 -2.01 -1.65 3.26; H3 -2.78 -1.42 4.00; C4 -0.79 -0.99 3.10; H5 -0.41 -0.19 3.74; C6 -0.11 -1.54 1.97; H7 0.98 -1.57 1.91; C8 -0.95 -2.63 1.44; H9 0.04 -4.06 1.18; C10 -2.12 -2.66 2.27; H11 -2.96 -3.33 2.13; Al(s) 0.41 0.29 -1.96; Al(s) -1.62 1.72 -0.53; Al(s) 1.55 -2.09 -0.90; Cu(s) 2.50 0.17 -0.28; Al(s) 1.12 2.25 0.03; Al(s) -1.96 -1.58 -0.05; Cu(s) -0.52 -3.74 -0.24"}}, "run_times": ["a search for a fragment's poses with the learned potential PET-MAD (83 atoms): 615 s on 16 vCPUs (Intel Xeon).", "a search for a step's saddles with the learned potential PET-MAD (83 atoms): 829 s on 16 vCPUs (Intel Xeon).", "rev-vdW-DF2 search for a saddle and its ends in our DFT code, with the learned potential PET-MAD choosing the steps (83 atoms): 5,107 s on 16 vCPUs (Intel Xeon).", "rev-vdW-DF2 relaxation of a slab in our DFT code (72 atoms): 53 s on 16 vCPUs (Intel Xeon).", "rev-vdW-DF2 single point on a slab in our DFT code, with a search for lower electronic states, 3 runs (72 to 83 atoms): 18 to 354 s each on 16 vCPUs (AMD EPYC, Intel Xeon).", "r²SCAN+rVV10 single point on a slab in our DFT code, with a search for lower electronic states, 2 runs (72 to 83 atoms): 181 to 322 s each on 16 vCPUs (AMD EPYC, Intel Xeon).", "optB88-vdW single point on a slab in our DFT code, with a search for lower electronic states, 2 runs (72 to 83 atoms): 32 to 104 s each on 16 vCPUs (Intel Xeon).", "RPBE single point on a slab in our DFT code, with a search for lower electronic states, 2 runs (72 to 83 atoms): 27 to 32 s each on 16 vCPUs (AMD EPYC).", "searches for saddles and their ends with a learned potential, and not DFT (83 atoms): 18 s on one shared H100.", "rev-vdW-DF2 force constants of an adsorbate by finite differences in our DFT code, 2 runs (83 atoms): 452 to 463 s each on 16 vCPUs (AMD EPYC)."]}